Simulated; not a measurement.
{"formula": "Na2RaCoV2O8", "space_group": "P-3", "property": "magnetic ground state among collinear orders", "method": {"name": "r²SCAN+U (U = 2.3 eV on Co and 1 eV on V)", "program": "dft", "known_error": "On oxides and halides with a U in our tests, it told rightly whether a magnet has a net moment or is an antiferromagnet in 158 of 184, missed measured ordered moments by 0.3 μB on average, and gave an order to 10 of 11 that really have none."}, "notes": ["The moments are spins alone, and a site's is that within a sphere whose radius is about 0.4 of its atom's shortest bond.", "The values with spin–orbit coupling rest on a further run, with no atom moved and the spins started along c. All the others leave it out.", "Nearly all the compounds of Ra from which the hull is built are copies of like elements' compounds, so a missing competing phase is likelier than usual.", "In our tests on oxides, the gap in r²SCAN with a U missed measured ones by 0.5 eV on average, and was about as often too wide as too narrow.", "With a U, an order of the d orbitals can distort a crystal far more than it really does."], "caution": "Some of these results are doubtful; see the notes after them.", "structure": {"cell": {"a": 5.543, "c": 7.161}, "sites": [["Na", "2d", "1/3", "2/3", 0.3282], ["Ra", "1a", 0, 0, 0], ["Co", "1b", 0, 0, 0.5], ["V", "2d", "1/3", "2/3", 0.7566], ["O", "2d", "1/3", "2/3", 0.9924], ["O", "6g", 0.0989, 0.3401, 0.6745]], "relaxed_in": "r²SCAN+U (U = 2.3 eV on Co and 1 eV on V)", "starting_structure": "a guess, made by putting other elements into another crystal's structure, with its cell estimated from like compounds, by learned potentials and a fit to DFT's volumes"}, "values": {"magnetic_order": "ferromagnetic", "kind_of_order_is_decided_in_this_method": false, "net_moment_μB_per_formula_unit": 3.0, "magnetisation_T": 0.18, "site_moments_μB": {"Co": 2.62, "V": 0.04}, "with_spin_orbit": {"sizes_of_spin_moments_μB": {"Co": 2.62}, "net_spin_moment_μB_per_formula_unit": 3.0}, "without_it_on_the_same_k_points": {"sizes_of_spin_moments_μB": {"Co": 2.62}, "net_spin_moment_μB_per_formula_unit": 3.0}, "list_of_orders": [{"order": "spins opposed in none of the Co–Co pairs at 5.54 Å and all at 7.16 Å", "energy_meV_per_magnetic_atom": 0.0}, {"order": "parallel spins", "energy_meV_per_magnetic_atom": 0}, {"order": "spins opposed in 2/3 of the Co–Co pairs at 5.54 Å and none at 7.16 Å", "energy_meV_per_magnetic_atom": 0.8}, {"order": "spins opposed in 2/3 of the Co–Co pairs at 5.54 Å and all at 7.16 Å", "energy_meV_per_magnetic_atom": 0.9}]}, "ground_state": {"method": "r²SCAN+U", "program": "dft", "energy_above_hull_meV_per_atom": 0}, "notes_on_the_results": {"notes": ["By their coarse meshes of k-points, the list's energies can be several meV off.", "The lowest orders that were compared lie within 1 meV per magnetic atom of each other, so in this method the crystal would order only below about 10 K, if at all, unless other pairs of spins couple more strongly.", "The crystal's relaxation began in space group P-3m1 with 14 atoms in the primitive cell, and didn't keep that symmetry.", "The magnetic order is undecided, since the lowest states are too close to rank with confidence. One of them has opposed spins and no net moment, and the values are for another.", "This is the lowest state found from five collinear starts. The list's distances and energies, per Co, are from rougher runs with fewer k-points, on the structure relaxed from parallel spins. With the full k-points, and relaxed only where that promised a gain, the best other state lies within 0.1 meV per Co of it. The gap depends on the order: in r²SCAN+U and on the same k-points, another state, with opposed spins and no net moment, has a gap that is 0.06 eV wider. In the rougher runs, an opposed order at +0.8 meV per Co has a gap in r²SCAN+U that is 0.28 eV wider than parallel spins'. The list leaves out the state without moments, which lies at +2419.", "The electrons with a U may settle in several states, and this is the lowest that a search found in this cell. The orbitals with a U have less symmetry than the starting structure, and the atoms were free to follow. A run that starts from free atoms' orbitals, with high parallel spins, ends instead in a metal. Before DFT's relaxation, which may have begun from a structure that a learned potential had relaxed, that lies 57 meV per atom above the lowest state that a search of the orbitals finds."]}}